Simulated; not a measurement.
{"formula": "CrSi2", "space_group": "P6_222", "property": "shifts of the vibrations at Γ with pressure", "method": {"name": "harmonic modes at Γ, from force constants by perturbation theory in r²SCAN, in cells with 2% less and more volume, with the shape and atoms relaxed", "program": "The DFT code, with our own scripts for the modes and their slopes", "known_error": "In our tests on 14 insulators without moments, half of 62 measured slopes, all under 10 cm⁻¹ per GPa, were met within 0.4, and nine in ten within 1.1."}, "notes": ["A Grüneisen parameter is −d ln ν/d ln V, and a slope is that times the frequency over the bulk modulus, both at zero pressure and 0 K.", "Polar modes are taken at their transverse frequencies.", "In our tests, two codes' Grüneisen parameters differed by up to 0.15 for lines above 170 cm⁻¹, and mostly by up to 0.4 for those from 90 to 150, and none under 90 was compared.", "The remaining notes are on the crystal's structure and ground state.", "A real form can lie above another if it is made at high pressure or temperature. DFT can also misrank two forms, as r²SCAN puts rutile above anatase, and hcp Co above bcc.", "r²SCAN puts the magnetic metals Cr, Fe and Co too low in energy beside many of their compounds, so one that has been made can seem unstable, most of all where that element is among its competing phases.", "In an intermetallic compound, boride, carbide or silicide of a transition metal, the gap in r²SCAN can be too wide as well as too narrow."], "caution": "The crystal's structure or ground state is in some doubt; see the notes after the results.", "structure": {"cell": {"a": 4.365, "c": 6.314}, "sites": [["Cr", "3c", 0.5, 0, 0], ["Si", "6i", 0.1662, 0.3324, 0]], "relaxed_in": "r²SCAN", "starting_structure": "a measured one from the Crystallography Open Database"}, "values": {"highest_mode_slope_cm-1_per_GPa": 3.4, "highest_mode_gruneisen_parameter": 1.5, "least_gruneisen_parameter_of_modes_from_50_cm-1": 0.55, "modes": [{"frequency_cm-1": 209, "symmetry": "B2", "allowed_in": "neither Raman nor infrared", "gruneisen_parameter": 0.55, "slope_cm-1_per_GPa": 0.5, "kinetic_energy_and_motion": "Si 84%, Cr 16%"}, {"frequency_cm-1": 246, "symmetry": "E1", "allowed_in": "Raman and infrared", "gruneisen_parameter": 1.3, "slope_cm-1_per_GPa": 1.5, "kinetic_energy_and_motion": "Si 78%, Cr 22%"}, {"frequency_cm-1": 271, "symmetry": "B1", "allowed_in": "neither Raman nor infrared", "gruneisen_parameter": 1.75, "slope_cm-1_per_GPa": 2.2, "kinetic_energy_and_motion": "Si 91%"}, {"frequency_cm-1": 273, "symmetry": "E1", "allowed_in": "Raman and infrared", "gruneisen_parameter": 1.37, "slope_cm-1_per_GPa": 1.7, "kinetic_energy_and_motion": "Si 75%, Cr 25%"}, {"frequency_cm-1": 317, "symmetry": "A2", "allowed_in": "infrared", "gruneisen_parameter": 1.7, "slope_cm-1_per_GPa": 2.5, "kinetic_energy_and_motion": "Si 61%, Cr 39%"}, {"frequency_cm-1": 321, "symmetry": "B1", "allowed_in": "neither Raman nor infrared", "gruneisen_parameter": 1.74, "slope_cm-1_per_GPa": 2.6, "kinetic_energy_and_motion": "Cr 88%"}, {"frequency_cm-1": 323, "symmetry": "E1", "allowed_in": "Raman and infrared", "gruneisen_parameter": 1.97, "slope_cm-1_per_GPa": 2.9, "kinetic_energy_and_motion": "Cr 60%, Si 40%; stretches Cr–Si"}, {"frequency_cm-1": 340, "symmetry": "B2", "allowed_in": "neither Raman nor infrared", "gruneisen_parameter": 1.94, "slope_cm-1_per_GPa": 3.0, "kinetic_energy_and_motion": "Cr 84%, Si 16%; stretches Cr–Si"}, {"frequency_cm-1": 347, "symmetry": "E2", "allowed_in": "Raman", "gruneisen_parameter": 1.66, "slope_cm-1_per_GPa": 2.7, "kinetic_energy_and_motion": "Cr 65%, Si 35%"}, {"frequency_cm-1": 378, "symmetry": "E1", "allowed_in": "Raman and infrared", "gruneisen_parameter": 1.79, "slope_cm-1_per_GPa": 3.1, "kinetic_energy_and_motion": "Si 56%, Cr 44%; stretches Cr–Si"}, {"frequency_cm-1": 381, "symmetry": "E2", "allowed_in": "Raman", "gruneisen_parameter": 1.87, "slope_cm-1_per_GPa": 3.3, "kinetic_energy_and_motion": "Si 72%, Cr 28%; stretches Cr–Si"}, {"frequency_cm-1": 410, "symmetry": "A2", "allowed_in": "infrared", "gruneisen_parameter": 1.89, "slope_cm-1_per_GPa": 3.6, "kinetic_energy_and_motion": "Si 87%; stretches Cr–Si"}, {"frequency_cm-1": 427, "symmetry": "E2", "allowed_in": "Raman", "gruneisen_parameter": 1.57, "slope_cm-1_per_GPa": 3.1, "kinetic_energy_and_motion": "Si 97%"}, {"frequency_cm-1": 435, "symmetry": "B1", "allowed_in": "neither Raman nor infrared", "gruneisen_parameter": 1.66, "slope_cm-1_per_GPa": 3.4, "kinetic_energy_and_motion": "Si 97%; stretches Si–Si"}, {"frequency_cm-1": 440, "symmetry": "A1", "allowed_in": "Raman", "gruneisen_parameter": 1.57, "slope_cm-1_per_GPa": 3.2, "kinetic_energy_and_motion": "Si 100%; stretches Si–Si and Cr–Si"}, {"frequency_cm-1": 492, "symmetry": "E2", "allowed_in": "Raman", "gruneisen_parameter": 1.5, "slope_cm-1_per_GPa": 3.4, "kinetic_energy_and_motion": "Si 95%; stretches Si–Si"}], "bulk_modulus_GPa": 216, "percent_change_of_axes_for_1_percent_of_volume": {"a": 0.35, "c": 0.3}}, "measured": ["The measured highest Raman-active phonon that isn't an LO mode is 456 cm⁻¹, the highest Raman-active mode, at 295 K, by Raman spectroscopy, on a single crystal (Kusuno et al., arXiv:2602.17362, 2026).", "A measured frequency includes anharmonicity, which a harmonic one leaves out, and a mode that the measurement doesn't see can lie higher.", "Measured: bulk modulus 172 GPa (single crystal)."], "ground_state": {"method": "r²SCAN", "program": "dft", "energy_above_hull_meV_per_atom": 21, "magnetic_order": "none"}, "notes_on_the_results": {"notes": ["A separate calculation of its harmonic spectrum, by frozen waves, found no imaginary mode at its own wavevectors.", "The remaining notes are on the crystal's structure and ground state.", "The crystal lies 21 meV per atom above another structure of this formula, one from the Materials Project in space group I4/mmm."]}, "run_times": {"this_property": ["r²SCAN relaxation in a fixed cell, 5 runs (9 atoms, 486 k-points): from 10 s (1 step) to 14 s (3 steps) on 4 vCPUs (AMD EPYC), summing to 55 s.", "r²SCAN DFPT Γ-point phonons with their ground state, 3 runs (9 atoms, 486 k-points): 19 to 30 s each on 16 vCPUs (AMD EPYC), summing to 71 s.", "Together these used 23 vCPU-minutes."]}}